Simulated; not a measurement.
{"step": "SiF2I2* → SiFI2* + F*", "face": "NiSi(111)", "about": "Part of a network of reactions for the thermal atomic layer deposition of NiSi on itself. The slab was cut from the crystal at rev-vdW-DF2's lattice (a = 5.156, b = 3.364, c = 5.600 Å), and is 8.2 Å thick, with its lowest 57% of atoms held and Ni and Si outermost. In rev-vdW-DF2 it had the lowest surface energy, by only 1 to 3%, of 39 endings of 9 low-index faces that aren't polar, each in its smallest cell, at chemical potentials midway between those of the film's equilibria with its two neighbouring solids. In rev-vdW-DF2's tests of this slab with Cl, CO and an adatom, a finer k-mesh than the energies' moved an energy of adsorption by up to 0.01 eV (0.8%), a wider cell (where the site was the same) by 0.009 eV (0.7%), and more held layers by 0.03 eV (2.3%), where the percentages are of those energies' mean size.", "method": "Plane-wave PAW DFT in our DFT code. rev-vdW-DF2 made the structures and vibrations, from starts that learned potentials proposed, and r²SCAN+rVV10, optB88-vdW and RPBE are single points on those structures. optB88-vdW is close kin to rev-vdW-DF2, so their agreement shows little, and RPBE has no dispersion, so it binds large fragments too weakly. A star marks what is adsorbed. Each fragment is alone in its cell on a clean face, where a film that grows is crowded and rough. Energies are electronic, with no zero-point energy unless they say so. The slab is Ni42Si48, with its lowest 51 atoms held, in a cell of 1.16 nm² by 27.5 Å, with a dipole correction. Its k-mesh is 2×2 shifted for structures and 3×3 shifted for energies, which are extrapolated from a Gaussian smearing of 0.2 eV. Each energy had a search for lower electronic states. rev-vdW-DF2's also tested for a magnet, and the other methods have spin only where it found one. Wavenumbers are with the slab held still, so by the reduced mass the stretch of a bond to one of its atoms is too low, by up to about half where that atom is much the lighter. Reactants and products are each at their lowest found, and apart, from runs that aren't among those timed here. For a metal complex that any cycle doses, a whole silane, H2, O2, O3 and N2O, that is only among the forms in which it lands from the gas. Free molecules and solids were relaxed in rev-vdW-DF2 too, in cells and meshes of their own, and each method has one cutoff for them and the slab. Atoms count as bonded within 1.22 times the sum of their covalent radii plus 0.1 Å, and hollows of different stacking aren't told apart.", "search": "The learned potential PET-MAD began 36 scans and 80 guesses with the bonds half made, and refined the lowest. Another learned potential climbed from 32 copies of the lowest tops. DFT tried 3 of the lowest paths, and a lower one may exist. Moves between sites and conformers are taken to be faster than the step. One calculator jumped between all these structures, which is the likely cause of any warning on its trajectory's energy.", "known_errors": ["Against 15 barriers of small molecules on Ru, Rh, Ir and NiAl, derived from measurements (three are those of functionals that match molecular beams, one of them RPBE), the mean absolute error was 0.41 eV (46% of the mean size) in rev-vdW-DF2, 0.50 (55%) in r²SCAN+rVV10, 0.35 (39%) in optB88-vdW and 0.16 (18%) in RPBE. On average rev-vdW-DF2 put the 7 from the gas 0.56 eV (77%) too low, the 5 splittings on the surface 0.29 eV (31%) too low and the 3 recombinations 0.28 eV (22%) too high. In rev-vdW-DF2, 29 differences between them of over 0.2 eV (0.87 on average) were 58% off, and 86% had the right sign. So rev-vdW-DF2 missed our pass mark (0.2 eV and 25%, with differences under 50% off and 85% right in sign). RPBE met it. Trends between faces are barely tested. No measured case had a halogen, a precursor or a large ligand, or was on Mo or a silicide.", "A random 162 steps were searched again on PET-MAD alone, about three times as hard and from another seed. In rev-vdW-DF2 its top was over 0.1 eV lower (about 14% of a typical barrier) in 24, and that much higher in 11. Only 10 of the lower ones were converged saddles that lead to the products, and those were at most 0.5 eV lower.", "As a test of the program alone, VASP made r²SCAN+rVV10 single points on the same structures for 1099 steps of smaller fragments without spin. Its barriers differed from our DFT code's by a mean 0.004 eV (0.6% of their mean size), and by at most 0.03."], "outcome": "On the lowest proposed path DFT couldn't converge this step's saddle, so the barrier is only an estimate, which may be too high or too low. The top is no stationary point: DFT relaxed it with its reacting coordinates held where PET-MAD's path was highest, and with springs on any other bond within the adsorbate that was about to part. ", "reaction_energy_eV": {"rev-vdW-DF2": -1.45, "r²SCAN+rVV10": -1.57, "optB88-vdW": -1.38, "RPBE": -1.17, "range": "0.40 eV, 29% of their mean size (0.19 eV without RPBE)", "signs": "agree"}, "in_rev-vdW-DF2": {"apart": {"SiF2I2*": "no bond to the slab", "F*": "F to 1 Si", "SiFI2*": "Si to 1 Ni; I to 1 Si"}, "at_the_top": {"bonds_to_the_slab_Å": {"F1–Ni(s)": [1.98], "Si2–Si(s)": [2.36], "I4–Si(s)": [2.99]}, "own_bonds_Å": {"Si2–F3": 1.61, "Si2–I4": 2.57, "Si2–I5": 2.44}, "bader_charge_e": -0.79, "bader_charges_e": {"F1": -0.7, "Si2": 1.57, "F3": -0.85, "I4": -0.37, "I5": -0.44}, "work_function_eV": {"clean": 4.92, "with_it": 5.18}, "d_band_centre_of_the_bonded_atoms_when_clean_eV": -1.9, "largest_move_of_a_slab_atom_Å": 0.12, "wavenumbers_cm-1": "96i 13 21 29 51 63 87 103 154 183 202 279 353 424 834"}}, "notes": ["SiF2I2* is taken as it lands from the gas, with no full bond from its Si to the slab. A form with one may be much lower, and may be the one in which it lands on another face.", "In RPBE the reactant lies above the free molecule at this structure, so that method's rates here mean little."], "run_times": ["a search for a fragment's poses with the learned potential PET-MAD (95 atoms): 565 s on 16 vCPUs (AMD EPYC).", "a search for a step's saddles with the learned potential PET-MAD (95 atoms): 3,544 s on 16 vCPUs (AMD EPYC).", "rev-vdW-DF2 search for a saddle and its ends in our DFT code, with the learned potential PET-MAD choosing the steps (95 atoms): 26,035 s on 16 vCPUs (Intel Xeon).", "rev-vdW-DF2 relaxation of a slab in our DFT code (90 atoms): 40 s on 16 vCPUs (AMD EPYC).", "rev-vdW-DF2 single point on a slab in our DFT code, with a search for lower electronic states, 3 runs (90 to 95 atoms): 25 to 306 s each on 16 vCPUs (AMD EPYC).", "r²SCAN+rVV10 single point on a slab in our DFT code, with a search for lower electronic states, 2 runs (90 to 95 atoms): 171 s each on 16 vCPUs (AMD EPYC).", "optB88-vdW single point on a slab in our DFT code, with a search for lower electronic states, 2 runs (90 to 95 atoms): 38 to 52 s each on 16 vCPUs (AMD EPYC).", "RPBE single point on a slab in our DFT code, with a search for lower electronic states, 2 runs (90 to 95 atoms): 40 to 101 s each on 16 vCPUs (AMD EPYC, Intel Xeon).", "searches for saddles and their ends with a learned potential, and not DFT (95 atoms): 8 s on one shared H100.", "rev-vdW-DF2 force constants of an adsorbate by finite differences in our DFT code (95 atoms): 718 s on 16 vCPUs (Intel Xeon)."]}